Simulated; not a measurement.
{"formula": "CuInF5", "space_group": "C2/c", "property": "electric field gradients and quadrupole couplings", "method": {"name": "r²SCAN+U (U = 3 eV on Cu)", "program": "dft", "known_error": "In our tests on 74 crystals, none a known magnet or with a U, 83 quadrupole couplings lay typically 10% from the measured ones, but small ones can be far off, and in four salts with nearly degenerate d orbitals Fe's Mössbauer splittings were mostly 1.6 to 3 times too large."}, "notes": ["The gradients are for atoms at rest. Vzz is the tensor's principal value of largest size. A coupling is the size of eQVzz/h, for the isotope's tabulated quadrupole moment Q (Stone, IAEA, INDC(NDS)-0833, 2021). A site's number counts its element's sites in the structure's order.", "Spin–orbit coupling is left out, which can move the gradients at and beside In. In our tests it moved some heavy elements' by next to nothing, and Bi's in Bi₂Se₃ by over half.", "The gradients are those of the magnetic state, whose order, uneven filling of the orbitals or slight distortion can give a site a gradient or an asymmetry that the structure's symmetry forbids. Where it makes a site's atoms differ, the largest is given. An NQR line leaves out the hyperfine field of that order, which would split it.", "The remaining notes are on the crystal's structure and ground state.", "In our tests on five chlorides and bromides, the gap in r²SCAN with a U was up to 1.5 eV too narrow. We have tested no fluoride, whose gap may be several eV too narrow.", "r²SCAN+U can choose the wrong magnetic order, or give one to a crystal that really has none."], "caution": "The crystal's structure or ground state is in some doubt; see the notes after the results.", "structure": {"cell": {"a": 8.38, "b": 6.92, "c": 6.944, "beta": 111.92}, "sites": [["Cu", "4a", 0, 0, 0], ["In", "4e", 0, 0.4434, 0.25], ["F", "4e", 0, 0.1229, 0.25], ["F", "8f", 0.0203, 0.3274, 0.9631], ["F", "8f", 0.2364, 0.0544, 0.6344]], "relaxed_in": "r²SCAN+U (U = 3 eV on Cu)", "starting_structure": "a calculated one from the Alexandria database"}, "values": {"sites": {"Cu": {"Vzz_1e21_V_per_m2": -23.1, "asymmetry": 0.29, "Vzz_axis": "at 88° to its shortest bond (to F)", "isotope": "63Cu", "quadrupole_coupling_size_MHz": 123, "highest_NQR_line_MHz": 62.2}, "In": {"Vzz_1e21_V_per_m2": -4.3, "asymmetry": 0.73, "isotope": "115In", "quadrupole_coupling_size_MHz": 80.3, "highest_NQR_line_MHz": 12.8}, "F1": {"Vzz_1e21_V_per_m2": -10.6, "asymmetry": 0.22}, "F2": {"Vzz_1e21_V_per_m2": -7.66, "asymmetry": 0.7}, "F3": {"Vzz_1e21_V_per_m2": 15.5, "asymmetry": 0.03}}}, "ground_state": {"method": "r²SCAN+U", "program": "dft", "energy_above_hull_meV_per_atom": 30, "magnetic_order": "antiferromagnetic"}, "notes_on_the_results": {"notes": ["By Löwdin's projections, Cu's d orbitals hold 9.13 electrons, and dxy + dx²−y² − (dxz + dyz)/2 − dz² is −0.78, with z along the axis of Vzz. These counts move charge from anions to cations, so they compare only between sites with like neighbours, and to about 0.03 electron. A positive imbalance makes Vzz more positive, but uneven p orbitals, which aren't counted, often outweigh it.", "The remaining notes are on the crystal's structure and ground state.", "The electrons with a U may settle in several states, and this is the lowest that a search found in this cell."]}, "run_times": {"this_property": ["r²SCAN+U single point with electric field gradients (14 atoms, 243 k-points, spin-polarised): 40 s on 16 vCPUs (AMD EPYC).", "r²SCAN+U single point (14 atoms, 243 k-points, spin-polarised): 41 s on 16 vCPUs (AMD EPYC).", "Together these used 22 vCPU-minutes."]}}